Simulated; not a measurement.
{"formula": "Al2SbAs", "space_group": "I-42d", "property": "point defect", "of": {"defect": "interstitial H"}, "method": {"name": "DD-RSH-CAM supercell at one k-point, with the atoms held where r²SCAN+rVV10 left them after a search in PBEsol, and corrected for its size", "program": "VASP 6.6.1, with our DFT code for the band gap and the permittivities, and pydefect 0.10.1 for the correction", "known_error": "Hydrogen's levels were 0.13 eV from measured ones on average in eight semiconductors."}, "notes": ["Charges from +1 to −1 were calculated, in a supercell of 48 atoms whose images lie 11.1 Å apart. There, at one mean-value k-point, away from Γ, VASP relaxed eleven defect structures with PBEsol, and then, with r²SCAN+rVV10, the best at each charge that the defect held. A relaxation stops, often at its first step in the second functional, once it is predicted to gain under 4 meV more in the first or 8 meV in the second, and that gain is counted. One that runs out of steps may have up to 50 meV left. The size correction (after Kumagai and Oba) uses a static permittivity of 11.0 to 11.1 by axis.", "Only its likeliest places were calculated, so a lower one may have been missed. Only the nearest neighbours are listed, so longer bonds may be left out.", "The remaining notes are on the crystal's structure and ground state.", "The gap in r²SCAN+rVV10 is typically 20 to 30% too narrow, by our tests.", "With spin–orbit coupling a gap in r²SCAN+rVV10 is usually too narrow, so it needn't be nearer the real one than the gap without."], "structure": {"cell": {"a": 5.914, "c": 11.784}, "sites": [["Al", "8d", 0.2763, 0.25, 0.125], ["Sb", "4a", 0, 0, 0], ["As", "4b", 0, 0, 0.5]], "relaxed_in": "r²SCAN+rVV10", "starting_structure": "a calculated one from the Alexandria database"}, "values": {"host_band_gap_eV": 1.91, "stable_charges": [1, -1], "transition_levels": [{"charges": "+1/-1", "above_valence_band_eV": 0.88, "below_conduction_band_eV": 1.03}]}, "ground_state": {"method": "r²SCAN+rVV10", "program": "our DFT code", "energy_above_hull_meV_per_atom": 18, "magnetic_order": "none"}, "notes_on_the_results": {"notes": ["VASP then ran DD-RSH-CAM on three of the defect's structures and on the perfect cell, with the atoms held. Those are the states that were stable in r²SCAN or might become so, and the hybrid hasn't tested any other charge. The valence-band top is the perfect cell's highest level, moved by r²SCAN's step from its k-point to the true top, and the gap of 1.9 eV is DD-RSH-CAM's by our DFT code. These values leave out spin–orbit coupling, which narrows the ground state's gap by 0.14 eV. DD-RSH-CAM's share of exact exchange falls from 100% at short range to 11% at long range, which is the inverse of the crystal's electronic permittivity, and is half way between at 0.4 Å.", "As the Fermi level rises through the gap, the defect's charge goes from +1 to −1. (+1/−1) lies 0.88 eV above the valence-band top and 1.03 eV below the conduction-band bottom. It takes more than one electron at once (negative U), and there the charge 0 lies 0.68 eV higher.", "Counting from the valence-band top, the study from r²SCAN+rVV10's energies, in HSE06's gap of 1.8 eV, has (+1/−1) at 0.66 eV. That puts (+1/−1) 1.17 eV below HSE06's conduction-band bottom.", "At a charge of +1, it has 1 Al at 1.79 Å and 1 Sb at 1.79 Å. At a charge of −1, it has 2 Al at 1.80 Å."]}, "run_times": {"this_property": ["Our DFT code, r²SCAN DFPT permittivity and Born charges with their ground state (8 atoms, 75 k-points, 7×7×7 k-mesh for the density and further k-points of its own for the field's response): 73 s on 4 vCPUs (AMD EPYC).", "Our DFT code, RPA@r²SCAN dielectric matrix at one q-point with its ground state (8 atoms, 4 k-points, 860 empty bands, 150 eV screening cutoff): 16 s on 16 vCPUs (AMD EPYC).", "Our DFT code, DD-RSH-CAM single point (8 atoms, 75 k-points): 32 s on 16 vCPUs (AMD EPYC).", "Our DFT code, DD-RSH-CAM's screened stand-in single point with band energies (8 atoms, 75 k-points, bands at 2 k-points): 55 s on 16 vCPUs (AMD EPYC).", "Our DFT code, r²SCAN single point, 2 runs (8 atoms): 6 s (75 k-points) and 6 s (200 k-points) on 4 vCPUs.", "Our DFT code, r²SCAN single point with band energies, 3 runs (8 atoms): from 7 s (75 k-points, bands at 49 k-points) to 8 s (5×5×5 k-mesh, bands at 4 k-points) on 4 vCPUs, summing to 22 s.", "Our DFT code, HSE06 single point with band energies (8 atoms, 75 k-points, bands at 2 k-points): 37 s on 16 vCPUs (AMD EPYC).", "Our DFT code, r²SCAN DFPT Γ-point phonons, permittivity and Born charges with their ground state (8 atoms, 75 k-points, 7×7×7 k-mesh for the density and further k-points of its own for the field's response): 34 s on 16 vCPUs (AMD EPYC).", "pydefect, finite-size charge corrections, 15 runs: 2 to 4 s each on 4 vCPUs (AMD EPYC), summing to 42 s.", "Its runs, timed or not, include those on the perfect crystal, and the semilocal search for the defect's structures."]}}